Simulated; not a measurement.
{"formula": "RbPuGeSe3", "space_group": "P2_1/m", "property": "relaxed structure and formation energy", "method": {"name": "r²SCAN+rVV10", "program": "dft", "known_error": "On compounds of Pa to Cm in our tests, with or without rVV10, it missed over 50 measured formation enthalpies by 0.07 to 0.08 eV per atom and 147 volumes by 2.2% on average."}, "notes": ["A learned potential took the relaxation's first steps, and DFT finished it. No distortion of lower symmetry was looked for, except any that an order of spins or orbitals brings, so the crystal may be unstable against one.", "The values with spin–orbit coupling rest on a further run, with no atom moved and the spins started along c. All the others leave it out. With Pa to Cm we haven't tested the coupling's effect on the formation energy against measurement, and it can differ much between functionals and between programs.", "The hull is built from a list of measured and predicted phases of these elements, in the same method. Most of those were relaxed by a learned potential and then loosely by DFT, which in a few left the potential's cell as it was.", "In our tests the cohesive energies of Th to Cm missed by up to 1 eV per atom.", "The density takes Pu's mass number as 244.", "A label such as Se1 counts that element's sites, in the structure's order.", "Our list of phases has no other structure of this formula, so none was compared.", "A partly filled 5f shell has several states in r²SCAN, and a calculation can end in one that is up to 0.1 eV per atom above the lowest, with another gap and another ranking of the magnetic orders.", "The moments on plutonium are the spins alone, without the orbital moment, which opposes the spin and is usually as large or larger. The real moments on plutonium, and their order, may be quite different, or they may vanish. With five 5f electrons plutonium's real moment is about 1 μB at most, and with six it is zero, so a larger spin here doesn't mean a larger real moment.", "Plutonium has no stable isotope, so this crystal is radioactive.", "Its two gaps alone don't show whether spin–orbit coupling has inverted the bands.", "With spin–orbit coupling a gap in r²SCAN+rVV10 is usually too narrow, unless the bands are inverted, so it needn't be nearer the real one than the gap without.", "r²SCAN+rVV10 can choose the wrong magnetic order, or give one to a crystal that really has none."], "caution": "Some of these results are doubtful; see the notes after them.", "structure": {"cell": {"a": 8.746, "b": 4.067, "c": 11.242, "beta": 108.07}, "sites": [["Rb", "2e", 0.2428, 0.25, 0.287], ["Pu", "2e", 0.6445, 0.25, 0.1582], ["Ge", "2e", 0.1247, 0.25, 0.5574], ["Se", "2e", 0.1004, 0.25, 0.768], ["Se", "2e", 0.6014, 0.25, 0.8923], ["Se", "2e", 0.6759, 0.25, 0.4276]], "relaxed_in": "r²SCAN+rVV10", "before_relaxation": {"source": "a calculated one from the Alexandria database", "space_group": "P2_1/m", "cell": {"a": 8.918, "b": 4.149, "c": 11.287, "beta": 109.15}, "sites": [["Rb", "2e", 0.2381, 0.25, 0.279], ["Pu", "2e", 0.6445, 0.25, 0.1566], ["Ge", "2e", 0.1301, 0.25, 0.5628], ["Se", "2e", 0.1093, 0.25, 0.7781], ["Se", "2e", 0.5911, 0.25, 0.8919], ["Se", "2e", 0.6768, 0.25, 0.4219]]}}, "values": {"formation_energy_eV_per_atom": -1.269, "energy_above_hull_meV_per_atom": 47, "cohesive_energy_eV_per_atom": 4.05, "band_gap_eV": 0.57, "gap_is_direct": false, "least_direct_gap_eV": 0.59, "density_g_per_cm3": 5.58, "volume_Å3_per_atom": 31.68, "magnetic_order": "ferromagnetic", "kind_of_order_is_decided_in_this_method": false, "net_moment_μB_per_formula_unit": 5.0, "formation_energy_with_spin_orbit_eV_per_atom": -1.254, "band_gap_with_spin_orbit_eV": 0.38, "dimensions_of_bonding": 3, "is_polar": false, "nearest_neighbours_Å": {"Ge–Se": 2.44, "Pu–Se": 2.88, "Rb–Se": 3.43}, "neighbours": {"Rb": "7 Se at 3.43 to 3.68 Å and 1 Ge at 3.50 Å", "Pu": "6 Se at 2.88 to 2.95 Å [PuSe₆ octahedron, angles 84 to 98°]", "Ge": "3 Se (1 at 2.44 and 2 at 2.65 Å) [GeSe₃ trigonal pyramid]", "Se1": "1 Ge at 2.44 Å, 2 Pu at 2.94 Å and 2 Rb at 3.52 Å", "Se2": "3 Pu (2 at 2.88 and 1 at 2.89 Å) and 2 Rb at 3.43 Å", "Se3": "2 Ge at 2.65 Å (100° apart), 1 Pu at 2.95 Å and 3 Rb (1 at 3.62 and 2 at 3.68 Å)"}, "shortest_distances_of_other_pairs_Å": {"Ge–Ge": 2.97, "Pu–Ge": 3.8}, "lowest_mixture_of_other_formulas": [{"formula": "Rb2GeSe3", "space_group": "C2/m", "share_of_atoms": 0.5, "formation_energy_eV_per_atom": -1.026, "structure_is_from": "the Materials Project"}, {"formula": "Pu2Se3", "space_group": "Pnma", "share_of_atoms": 0.417, "formation_energy_eV_per_atom": -1.929, "structure_is_from": "the Materials Project"}, {"formula": "Ge", "share_of_atoms": 0.083}], "energy_above_that_mixture_meV_per_atom": 47}, "notes_on_the_results": {"notes": ["Through its 6 Se, Pu shares edges with 4 Pu and 2 Ge. Through its 3 Se, Ge shares edges with 2 Pu, and corners with 2 Ge (Ge–Se–Ge 100°). That count leaves out Rb.", "The formation energy is relative to bcc Rb, distorted δ-Pu (not its usual form, antiferromagnetic in r²SCAN+rVV10, unlike the real metal), diamond Ge and trigonal Se.", "The magnetic order is undecided, since the lowest states are too close to rank with confidence.", "The gap depends on the order: in r²SCAN+rVV10 and on the same k-points, another state, with opposed spins and no net moment, has a gap that is 0.07 eV wider.", "The band gap runs from the top of the valence bands at the zone-boundary point k = (0, 0, 0.5) in the majority spin to the bottom of the conduction bands at Γ in the other. At their nearest, the two edges' k-points lie 0.29 Å⁻¹ apart. The least direct gap within one spin lies at the zone-boundary point k = (0, 0, 0.5). r²SCAN puts the filled 5f levels of plutonium too high and the empty ones too low, so the real gap may be much wider than r²SCAN's. Here k is in the reciprocal axes of the conventional cell."]}, "run_times": {"relaxation_and_ground_state": ["The learned potential PET-OMat, first guess at the structure, which DFT may not use (12 atoms): 9 s on 4 vCPUs (AMD EPYC).", "r²SCAN+rVV10 single point, 6 runs (12 atoms, spin-polarised): from 4.3 min (36 k-points, light settings) to 19 min (30 k-points) on 4 vCPUs (Intel Xeon), summing to 57 min.", "r²SCAN+rVV10 single point, 16 runs (spin-polarised): from 58 s (24 atoms, 24 k-points, light settings) to 44 min (24 atoms, 60 k-points) on 16 vCPUs, summing to 2.2 h.", "r²SCAN+rVV10 relaxation, with its SCF unconverged, 2 runs (spin-polarised): 4.6 min (12 atoms, 120 k-points) and 30 min (24 atoms, 60 k-points) on 16 vCPUs (Intel Xeon).", "r²SCAN+rVV10 relaxation, 2 runs (spin-polarised): 26 min (12 atoms, 120 k-points, 8 steps) and 54 min (24 atoms, 60 k-points, 4 steps) on 32 vCPUs (Intel Xeon).", "r²SCAN+rVV10 relaxation, 2 runs (24 atoms, spin-polarised, 4 steps): 8.8 min (24 k-points) and 29 min (60 k-points) on 16 vCPUs (Intel Xeon).", "r²SCAN+rVV10 single point with band energies, 3 runs (12 atoms, spin-polarised): from 3.5 min (36 k-points, bands at 20 k-points) to 5.6 min (112 k-points, bands at 14 k-points) on 16 vCPUs, summing to 13 min.", "r²SCAN+rVV10+SOC single point with band energies, 2 runs (12 atoms, 36 k-points): 36 min (bands at 20 k-points) and 59 min (with a search for the band edges over many further k-points) on 16 vCPUs (Intel Xeon).", "Together these used 130 vCPU-hours."]}}